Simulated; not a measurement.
{"formula": "Rb2Cu3Br8", "space_group": "P-1", "property": "band gap", "method": {"name": "HSE06, without phonons or spin–orbit coupling", "program": "dft", "known_error": "In our tests on 44 magnetic insulators of 3d metals, HSE06 missed the measured gap, mostly an edge of absorption, by 0.7 eV on average, and was usually too wide."}, "notes": ["Whether the gap is direct is judged in the zone of the magnetic cell, which is twice as large as the crystal's primitive cell and folds its bands.", "The remaining notes are on the crystal's structure and ground state.", "r²SCAN+rVV10 can choose the wrong magnetic order, or give one to a crystal that really has none."], "structure": {"cell": {"a": 7.145, "b": 7.967, "c": 8.09, "alpha": 67.79, "beta": 64.87, "gamma": 83.25}, "sites": [["Rb", "2i", 0.2017, 0.7224, 0.5342], ["Cu", "1a", 0, 0, 0], ["Cu", "2i", 0.4346, 0.739, 0.9687], ["Br", "2i", 0.06, 0.6898, 0.1733], ["Br", "2i", 0.2237, 0.1261, 0.1765], ["Br", "2i", 0.3289, 0.9956, 0.7348], ["Br", "2i", 0.4942, 0.4918, 0.2315]], "relaxed_in": "r²SCAN+rVV10", "starting_structure": "a calculated one from the Alexandria database"}, "values": {"band_gap_eV": 1.96, "gap_type": "indirect", "least_direct_gap_eV": 2.08, "sizes_of_the_largest_moments_within_atomic_spheres_μB": {"Cu": 0.58, "Br": 0.15}}, "ground_state": {"method": "r²SCAN+rVV10", "program": "dft", "energy_above_hull_meV_per_atom": 33, "band_gap_eV": 0.67, "magnetic_order": "antiferromagnetic"}, "notes_on_the_results": {"notes": ["The remaining notes are on the crystal's structure and ground state.", "The crystal's relaxation began in space group C2/m with 13 atoms in the primitive cell, and didn't keep that symmetry."]}, "run_times": {"this_property": ["HSE06 single point with band energies (26 atoms, 12 k-points, bands at 8 k-points, spin-polarised): 6.4 min on 32 vCPUs (Intel Xeon).", "PBEsol+U single point (26 atoms, 4 k-points, spin-polarised): 14 s on 4 vCPUs (Intel Xeon).", "PBEsol+U single point (26 atoms, 4 k-points, spin-polarised): 9 s on 16 vCPUs (Intel Xeon).", "PBEsol+U search for the lowest filling of the orbitals (26 atoms, 4 k-points, spin-polarised, light settings): 3.1 min on 4 vCPUs (Intel Xeon).", "HSE06 single point with band energies (26 atoms, 12 k-points, bands at 8 k-points, spin-polarised): 24 min on 32 vCPUs (Intel Xeon).", "Together these used 17 vCPU-hours."]}}